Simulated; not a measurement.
{"formula": "CaMoO3", "space_group": "P2_1/c", "property": "magnetic ordering temperature, exchange couplings and magnons", "method": {"name": "r²SCAN linear response, with a classical Monte Carlo", "program": "The DFT code and UppASD 6.0.2"}, "notes": ["The spins are turned slightly, with all the electrons free to relax, and the energy is mapped on E = −Σ J e·e over pairs of unit vectors, so a positive J favours parallel spins.", "The magnons are from linear spin-wave theory without anisotropy.", "The response leaves out the U with which the crystal was relaxed.", "The Curie–Weiss temperature is much rougher than an ordering temperature, and can have the wrong sign where couplings compete.", "A coupling's neighbours are the number of such pairs that an atom of its first site has, on average.", "With the same couplings, quantum spins S would have mean-field and Curie–Weiss temperatures (S + 1)/S times as large as these classical ones.", "An element's sites are numbered as they come in the structure.", "The remaining notes are on the crystal's structure and ground state.", "The gap in r²SCAN+U may be too narrow, but a U on Mo or W can also open a gap in a crystal that is really a metal.", "r²SCAN+U can choose the wrong magnetic order, or give one to a crystal that really has none."], "caution": "Some of these results are doubtful; see the notes after them.", "values": {"neel_temperature_K": 306, "mean_field_temperature_K": 378, "curie_weiss_temperature_K": -174, "model_keeps_the_order": true, "magnon_bandwidth_meV": 157, "fastest_magnon_speed_km_per_s": 44, "mean_spins_with_what_they_induce_μB": {"Mo1": 1.67, "Mo2": 1.64}, "chief_couplings": [{"pair": "Mo1–Mo2", "distance_Å": 3.86, "neighbours": 2, "spins": "parallel", "J_meV": 7.5}, {"pair": "Mo1–Mo2", "distance_Å": 5.52, "neighbours": 4, "spins": "opposed", "J_meV": -9.1}, {"pair": "Mo1–Mo2", "distance_Å": 5.52, "neighbours": 4, "spins": "opposed", "J_meV": -2.2}, {"pair": "Mo1–Mo1", "distance_Å": 3.95, "neighbours": 4, "spins": "opposed", "J_meV": -3.7}, {"pair": "Mo2–Mo2", "distance_Å": 3.95, "neighbours": 4, "spins": "opposed", "J_meV": -11.1}, {"pair": "Mo2–Mo2", "distance_Å": 7.71, "neighbours": 2, "spins": "parallel", "J_meV": 3.0}, {"pair": "Mo2–Mo2", "distance_Å": 7.89, "neighbours": 2, "spins": "parallel", "J_meV": 2.2}, {"pair": "Mo2–Mo2", "distance_Å": 7.89, "neighbours": 2, "spins": "parallel", "J_meV": 1.4}]}, "structure": {"cell": {"a": 7.711, "b": 5.466, "c": 5.692, "beta": 89.97}, "sites": [["Ca", "4e", 0.2502, 0.0164, 0.4458], ["Mo", "2a", 0, 0, 0], ["Mo", "2b", 0.5, 0, 0], ["O", "4e", 0.0486, 0.2037, 0.6957], ["O", "4e", 0.2503, 0.5951, 0.5308], ["O", "4e", 0.4482, 0.1933, 0.709]], "relaxed_in": "r²SCAN+U (U = 2.7 eV on Mo)", "starting_structure": "a calculated one from the Alexandria database"}, "measured": ["Measurements find no magnetic order (quoted by Bakradze and Kuzmin, Materials, 2022)."], "ground_state": {"method": "r²SCAN+U", "program": "dft", "energy_above_hull_meV_per_atom": 0, "magnetic_order": "antiferromagnetic"}, "notes_on_the_results": {"notes": ["In this calculation it is an insulator, with a gap of 0.21 eV. That is judged on a k-mesh, between whose points so narrow a gap may close.", "All of one atom's couplings add up to: Mo1 +75.3, Mo2 +114 meV. In such a sum each counts as positive where it favours this order. The model fades them out between 7 and 14 Å, and each sum is of the faded ones, though the chief couplings are given whole. In the model, parallel spins lie 70 meV per spin above this order, with the structure held.", "In the model this order is stable against every small turn, so no spiral, canting or other order lies lower.", "The response is on a k-mesh of 108 points, with a smearing of 0.05 eV.", "Moments on 4d and 5d elements, here Mo, often shrink when they're turned far, which this model leaves out.", "The remaining notes are on the crystal's structure and ground state.", "The crystal's structure is within 0.1 Å of space group Pnma."]}, "run_times": {"this_property": ["r²SCAN single point (20 atoms, 72 k-points, spin-polarised, light settings): 15 s on 16 vCPUs (AMD EPYC).", "r²SCAN single point with exchange couplings (20 atoms, 108 k-points, spin-polarised): 1.8 min on 16 vCPUs (Intel Xeon).", "UppASD, classical Heisenberg Monte Carlo temperature scan with the model's ground state and spin waves (4 spins and 372 couplings per cell, supercells of some thousands of spins): 2.0 min on 2 vCPUs (AMD EPYC).", "Together these used 37 vCPU-minutes."]}}